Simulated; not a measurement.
{"material": "amorphous Ti₀.₆Be₀.₄O₁.₆ on monolayer WS₂", "family": "amorphous insulators on monolayer channels", "design": {"channel": "WS2", "host": "Ti", "guest": "Be", "share": 0.4, "nitrogen": 0}, "what": "one periodic stack of amorphous Ti₀.₆Be₀.₄O₁.₆ and monolayer WS₂, with two interfaces", "formula": "Be20Ti30W12H8O84S24", "method": "A stack is periodic, with one perfect trigonal prismatic sheet of 12 formula units between the two faces of a film of the insulator. The film was melted and quenched alone by the learned potential PET-MAD, with every mass set to 25 u, and four hydrogens on each face, which extra anions balance (two H₂O in an oxide). Restraints kept it within 21 Å, the anions apart, and each hydrogen on an anion near its face. That potential, with D3's dispersion, laid the sheet on the film and set the stack's height. Then r²SCAN+rVV10 relaxed its atoms for up to about eight steps at Γ, and r²SCAN at one other k-point lined up the sheet and the film's middle by the potentials at their atoms. The insulator's edges are medians over 6 cells of the glass alone, which PET-MAD quenched and r²SCAN relaxed. They are from PBE0 with 1/ε∞ of exact exchange, in one snapshot of PET-MAD's zero-point and 300 K vibrations. The sheet is cut from the 2H crystal, as r²SCAN+rVV10 relaxes that. Its edges are the free sheet's in HSE06, each moved as spin–orbit coupling moves r²SCAN's. The code is our DFT code, but for the crystal, the spin–orbit shifts and the glass's ε∞, which are VASP's.", "check_against_measurements": {"summary": "This method failed its check, against 20 barriers for holes by photoemission on MoS₂ and WS₂ of one or more layers. A change of insulator was 1.31 eV off (root mean square), where 0.5 was allowed and predicting no change gives 1.28. The values were 1.0 eV off, and the worst, one each of TiO₂ and ZnO, 2.5 eV. Three changes of channel on silica were 0.95 eV off, against 0.57. Six conduction edges by internal photoemission were from 0.4 eV too low to 1.4 eV too high. These figures are from before hydrogen was tethered to the anions in the melt. The channel's gap, which the barrier for electrons subtracts, is unchecked, as are the density, the permittivity and the bonds.", "properties": {}}, "caveats": ["The barriers rest on the dipoles of the film's faces, which the potential and the assumed amount of hydrogen set, and the standard errors leave that out. The potential feels no long-range field, and nothing keeps a film unpolarised. So a stack's barriers are for the film's middle, between faces whose own can differ by 2 eV. An insulator that is grown on a sheet may meet it quite differently, and its screening of the sheet's gap isn't included.", "A stack has a gap if r²SCAN gives it over 0.3 eV at its one k-point. The others are averaged in, and the mean is unsound if they are the majority.", "By our own rule, a cell is partly crystallised if its cations' strongest Bragg peak is over half a perfect crystal's. Glassy ones have 0.15 to 0.4 of it, and some lie between.", "The hybrid's gaps of these glasses can miss those of real films by about 2 eV either way. Silica's is 9.9 eV against a measured 8.9 (Afanas'ev and Stesmans, 2000).", "The quick quench leaves defects in some films, such as molecules of water, or silicon with under four anions."], "this_stack": {"electron_barrier_ev": 0.541, "hole_barrier_ev": 2.42, "r2scan_gap_at_one_k_point_ev": 1.862}, "mean_of_all_stacks": {"electron_barrier_ev": 0.59, "hole_barrier_ev": 2.372, "percent_with_a_gap": 100.0}, "partly_crystallised": false, "strongest_bragg_peak_of_the_cations": 0.196, "closest_pair_across_without_hydrogen": {"atoms": "S–O", "angstrom": 3.04}, "hydrogens_on_no_anion": 0, "oxygens_with_two_or_more_hydrogens": 1, "quench_ps": 14.7, "structure_from_learned_potential": {"lattice_angstrom": [[10.97, 0.0, 0.0], [-5.485, 9.5, 0.0], [0.0, 0.0, 26.188]], "sites_fractional": [["W", 0.1707, 0.6539, 0.0553], ["S", 0.8366, 0.3207, 0.9957], ["S", 0.8383, 0.3209, 0.1137], ["W", 0.3376, 0.9875, 0.0559], ["S", 0.0042, 0.6545, 0.9956], ["S", 0.0038, 0.6541, 0.1149], ["W", 0.1706, 0.1541, 0.0553], ["S", 0.8378, 0.8208, 0.9957], ["S", 0.8375, 0.8209, 0.115], ["W", 0.3374, 0.488, 0.055], ["S", 0.0041, 0.1537, 0.9955], ["S", 0.0044, 0.1549, 0.1148], ["W", 0.5044, 0.8205, 0.0555], ["S", 0.1712, 0.4884, 0.995], ["S", 0.1707, 0.4876, 0.1147], ["W", 0.5046, 0.321, 0.0554], ["S", 0.1718, 0.9877, 0.996], ["S", 0.171, 0.9881, 0.1151], ["W", 0.6708, 0.6543, 0.0553], ["S", 0.3381, 0.3208, 0.9958], ["S", 0.3379, 0.3215, 0.1147], ["W", 0.8376, 0.9873, 0.0554], ["S", 0.5045, 0.6545, 0.9956], ["S", 0.504, 0.6538, 0.115], ["W", 0.6702, 0.1532, 0.0554], ["S", 0.338, 0.8216, 0.9961], ["S", 0.3375, 0.8207, 0.1151], ["W", 0.8377, 0.4885, 0.0551], ["S", 0.5039, 0.1529, 0.9963], ["S", 0.5049, 0.1552, 0.1152], ["W", 0.0043, 0.8211, 0.0554], ["S", 0.671, 0.4876, 0.9958], ["S", 0.671, 0.4878, 0.1147], ["W", 0.0054, 0.3212, 0.0548], ["S", 0.6708, 0.9875, 0.9958], ["S", 0.671, 0.9877, 0.1151], ["O", 0.3637, 0.2256, 0.7995], ["Ti", 0.5325, 0.8499, 0.6908], ["Ti", 0.6464, 0.3405, 0.3867], ["Ti", 0.3225, 0.233, 0.7332], ["O", 0.6823, 0.7037, 0.533], ["O", 0.4814, 0.8618, 0.5575], ["O", 0.4381, 0.3703, 0.4978], ["Be", 0.5911, 0.0256, 0.3411], ["O", 0.5685, 0.7025, 0.7129], ["O", 0.8458, 0.1667, 0.4774], ["Ti", 0.3749, 0.2728, 0.4323], ["O", 0.2695, 0.1132, 0.469], ["O", 0.5648, 0.435, 0.415], ["Ti", 0.5321, 0.2762, 0.83], ["O", 0.4465, 0.1877, 0.3875], ["Be", 0.8004, 0.0127, 0.5099], ["Be", 0.8113, 0.4535, 0.4704], ["Be", 0.2786, 0.565, 0.652], ["O", 0.2617, 0.135, 0.3085], ["O", 0.5156, 0.0979, 0.8163], ["Ti", 0.996, 0.4991, 0.3748], ["O", 0.6908, 0.2058, 0.7222], ["Ti", 0.6727, 0.1171, 0.4463], ["Be", 0.4814, 0.3173, 0.547], ["Ti", 0.8809, 0.764, 0.4888], ["O", 0.2543, 0.3236, 0.5757], ["O", 0.5578, 0.4859, 0.8163], ["O", 0.2068, 0.5651, 0.8114], ["Ti", 0.8193, 0.3868, 0.7479], ["O", 0.1374, 0.6961, 0.7083], ["O", 0.4071, 0.5297, 0.6387], ["O", 0.2334, 0.8817, 0.5401], ["O", 0.3407, 0.6642, 0.3508], ["O", 0.2164, 0.6187, 0.5428], ["O", 0.9816, 0.3447, 0.7354], ["Ti", 0.589, 0.5772, 0.4766], ["O", 0.4285, 0.417, 0.7274], ["Ti", 0.2269, 0.2708, 0.3271], ["O", 0.1331, 0.6617, 0.4004], ["O", 0.9579, 0.4671, 0.4959], ["O", 0.5378, 0.4272, 0.5902], ["O", 0.4911, 0.6179, 0.4226], ["O", 0.9011, 0.3536, 0.3144], ["O", 0.9127, 0.9618, 0.5052], ["O", 0.745, 0.7432, 0.4378], ["Ti", 0.3478, 0.7807, 0.4043], ["Ti", 0.6878, 0.8589, 0.4096], ["O", 0.6703, 0.3965, 0.3193], ["O", 0.499, 0.0215, 0.4816], ["O", 0.6309, 0.8173, 0.6259], ["Ti", 0.9651, 0.1812, 0.6945], ["O", 0.8415, 0.1948, 0.6479], ["O", 0.375, 0.4457, 0.3126], ["Ti", 0.0295, 0.5083, 0.5752], ["Be", 0.3868, 0.3858, 0.6173], ["O", 0.835, 0.0262, 0.3926], ["Be", 0.6886, 0.167, 0.6623], ["O", 0.5721, 0.0098, 0.6442], ["O", 0.6376, 0.9638, 0.7407], ["Ti", 0.2983, 0.7801, 0.5803], ["O", 0.4272, 0.1613, 0.5607], ["O", 0.8747, 0.896, 0.2883], ["Be", 0.1863, 0.1793, 0.6125], ["O", 0.8048, 0.4403, 0.2162], ["O", 0.7974, 0.6943, 0.7434], ["O", 0.131, 0.471, 0.6248], ["O", 0.9701, 0.5633, 0.7736], ["O", 0.5442, 0.9174, 0.3912], ["Ti", 0.4644, 0.6048, 0.3532], ["O", 0.8881, 0.9795, 0.7073], ["O", 0.9929, 0.3022, 0.5587], ["O", 0.7098, 0.3655, 0.8016], ["O", 0.8414, 0.4819, 0.405], ["O", 0.0795, 0.2169, 0.6417], ["O", 0.0664, 0.8938, 0.7589], ["O", 0.9813, 0.6105, 0.3122], ["O", 0.0901, 0.6818, 0.6047], ["O", 0.6139, 0.2554, 0.6371], ["O", 0.4194, 0.1261, 0.713], ["Be", 0.503, 0.8762, 0.4976], ["O", 0.1075, 0.8667, 0.3468], ["Ti", 0.877, 0.1742, 0.3448], ["O", 0.0387, 0.2092, 0.3144], ["O", 0.1089, 0.0303, 0.5908], ["O", 0.2897, 0.914, 0.4079], ["O", 0.683, 0.2871, 0.4608], ["O", 0.6566, 0.9217, 0.475], ["Ti", 0.5799, 0.6502, 0.5912], ["Ti", 0.4216, 0.1227, 0.6414], ["O", 0.9993, 0.346, 0.4039], ["O", 0.7255, 0.0343, 0.3073], ["Ti", 0.7599, 0.7691, 0.6922], ["O", 0.1274, 0.1634, 0.7344], ["O", 0.0198, 0.7953, 0.4497], ["Ti", 0.9877, 0.7218, 0.734], ["Be", 0.3103, 0.5952, 0.5017], ["Ti", 0.3497, 0.0359, 0.507], ["O", 0.5314, 0.2972, 0.8984], ["Be", 0.4299, 0.5471, 0.7026], ["Be", 0.8634, 0.1797, 0.589], ["O", 0.2063, 0.4219, 0.4864], ["Ti", 0.7148, 0.4553, 0.6304], ["O", 0.2784, 0.5436, 0.7134], ["O", 0.9665, 0.798, 0.667], ["Be", 0.0273, 0.0007, 0.7373], ["O", 0.7074, 0.6322, 0.6381], ["Be", 0.746, 0.8979, 0.3058], ["O", 0.3432, 0.7332, 0.6451], ["Ti", 0.0117, 0.3416, 0.4791], ["O", 0.3722, 0.7402, 0.4685], ["O", 0.8423, 0.4629, 0.5878], ["O", 0.3276, 0.2275, 0.6478], ["Ti", 0.1317, 0.5399, 0.7482], ["Ti", 0.0759, 0.8445, 0.6112], ["Be", 0.1204, 0.3369, 0.5981], ["Ti", 0.3211, 0.028, 0.3462], ["O", 0.2777, 0.9254, 0.6383], ["Be", 0.276, 0.8094, 0.6824], ["Be", 0.1179, 0.8072, 0.4054], ["Be", 0.6202, 0.9454, 0.5947], ["Be", 0.3173, 0.4073, 0.5238], ["O", 0.8011, 0.4804, 0.6928], ["Be", 0.9927, 0.9587, 0.5509], ["O", 0.9527, 0.7972, 0.5578], ["O", 0.6905, 0.1766, 0.3762], ["Ti", 0.5298, 0.0527, 0.7527], ["O", 0.3927, 0.8758, 0.7247], ["O", 0.6365, 0.7676, 0.3393], ["O", 0.7566, 0.5552, 0.4898], ["Ti", 0.8289, 0.4508, 0.2838], ["O", 0.2436, 0.284, 0.3962], ["O", 0.4478, 0.0043, 0.3164], ["O", 0.4328, 0.5738, 0.5294], ["O", 0.7597, 0.043, 0.5649], ["H", 0.9442, 0.9799, 0.2715], ["H", 0.0273, 0.7142, 0.3188], ["H", 0.8349, 0.4082, 0.187], ["H", 0.0368, 0.8899, 0.3354], ["H", 0.5099, 0.4731, 0.7828], ["H", 0.4707, 0.3246, 0.9154], ["H", 0.2977, 0.5725, 0.8147], ["H", 0.6548, 0.555, 0.809]]}, "structure_after_r2scan": {"lattice_angstrom": [[10.97, 0.0, 0.0], [-5.485, 9.5, 0.0], [0.0, 0.0, 26.188]], "sites_fractional": [["W", 0.173, 0.6384, 0.0568], ["S", 0.8395, 0.3049, 0.9969], ["S", 0.8403, 0.3045, 0.1156], ["W", 0.3398, 0.9717, 0.0573], ["S", 0.0066, 0.6388, 0.9968], ["S", 0.0064, 0.6385, 0.1167], ["W", 0.173, 0.138, 0.0569], ["S", 0.84, 0.8053, 0.9969], ["S", 0.8398, 0.8052, 0.1168], ["W", 0.34, 0.4722, 0.0568], ["S", 0.0066, 0.1381, 0.9968], ["S", 0.0068, 0.1385, 0.1167], ["W", 0.5064, 0.8051, 0.057], ["S", 0.1735, 0.4723, 0.9967], ["S", 0.1734, 0.4718, 0.1167], ["W", 0.507, 0.305, 0.0567], ["S", 0.1735, 0.9716, 0.9971], ["S", 0.1728, 0.9717, 0.117], ["W", 0.6731, 0.6386, 0.0568], ["S", 0.3398, 0.305, 0.9971], ["S", 0.3401, 0.3052, 0.1166], ["W", 0.8399, 0.9719, 0.0569], ["S", 0.5066, 0.6388, 0.9969], ["S", 0.5065, 0.6384, 0.1168], ["W", 0.6723, 0.1374, 0.0568], ["S", 0.3398, 0.8054, 0.9971], ["S", 0.3396, 0.8046, 0.117], ["W", 0.8397, 0.4725, 0.0566], ["S", 0.506, 0.137, 0.9973], ["S", 0.5067, 0.1388, 0.1171], ["W", 0.0065, 0.8052, 0.0569], ["S", 0.6734, 0.4724, 0.9968], ["S", 0.6727, 0.4722, 0.1165], ["W", 0.0076, 0.3052, 0.0565], ["S", 0.6729, 0.9714, 0.9969], ["S", 0.6731, 0.9715, 0.1169], ["O", 0.3631, 0.2277, 0.7992], ["Ti", 0.5321, 0.8541, 0.6907], ["Ti", 0.646, 0.3446, 0.3865], ["Ti", 0.3233, 0.2383, 0.733], ["O", 0.6816, 0.7079, 0.5328], ["O", 0.4808, 0.8668, 0.5569], ["O", 0.4356, 0.3723, 0.4975], ["Be", 0.5938, 0.0322, 0.3413], ["O", 0.569, 0.7069, 0.7125], ["O", 0.8448, 0.1712, 0.4775], ["Ti", 0.3731, 0.2747, 0.4317], ["O", 0.2684, 0.1144, 0.4684], ["O", 0.5624, 0.4369, 0.415], ["Ti", 0.5305, 0.2774, 0.83], ["O", 0.4473, 0.1901, 0.388], ["Be", 0.7996, 0.017, 0.5097], ["Be", 0.8099, 0.4586, 0.4705], ["Be", 0.2779, 0.5696, 0.6517], ["O", 0.2646, 0.1407, 0.3072], ["O", 0.5153, 0.0999, 0.8154], ["Ti", 0.9938, 0.5043, 0.3746], ["O", 0.6895, 0.2104, 0.7215], ["Ti", 0.6721, 0.1231, 0.4466], ["Be", 0.4813, 0.3228, 0.5466], ["Ti", 0.8795, 0.7677, 0.4879], ["O", 0.2535, 0.3288, 0.5754], ["O", 0.5582, 0.4883, 0.8171], ["O", 0.2081, 0.5795, 0.81], ["Ti", 0.8186, 0.3912, 0.7481], ["O", 0.1363, 0.6997, 0.7067], ["O", 0.4065, 0.5343, 0.6383], ["O", 0.2321, 0.8861, 0.5401], ["O", 0.343, 0.6727, 0.3491], ["O", 0.2164, 0.6226, 0.5424], ["O", 0.9812, 0.3494, 0.7349], ["Ti", 0.5864, 0.5819, 0.4758], ["O", 0.4316, 0.4223, 0.7266], ["Ti", 0.2291, 0.2756, 0.3259], ["O", 0.1335, 0.6665, 0.3994], ["O", 0.957, 0.4719, 0.4957], ["O", 0.5367, 0.4325, 0.5898], ["O", 0.4862, 0.617, 0.4212], ["O", 0.9012, 0.3583, 0.3149], ["O", 0.9111, 0.9653, 0.5048], ["O", 0.7406, 0.7461, 0.4378], ["Ti", 0.3475, 0.7852, 0.4034], ["Ti", 0.6896, 0.8666, 0.409], ["O", 0.6692, 0.3977, 0.3188], ["O", 0.4974, 0.0247, 0.481], ["O", 0.6296, 0.8219, 0.6255], ["Ti", 0.9651, 0.1863, 0.6945], ["O", 0.8413, 0.1996, 0.6478], ["O", 0.3774, 0.4513, 0.3123], ["Ti", 0.0281, 0.512, 0.5746], ["Be", 0.3855, 0.39, 0.6171], ["O", 0.8388, 0.0322, 0.393], ["Be", 0.6882, 0.1722, 0.6619], ["O", 0.5709, 0.0152, 0.644], ["O", 0.6376, 0.9672, 0.7404], ["Ti", 0.298, 0.7839, 0.5798], ["O", 0.4274, 0.1672, 0.5608], ["O", 0.875, 0.9015, 0.2873], ["Be", 0.1849, 0.183, 0.6121], ["O", 0.8053, 0.4318, 0.2159], ["O", 0.7978, 0.697, 0.7434], ["O", 0.1302, 0.4756, 0.6248], ["O", 0.9689, 0.5681, 0.7727], ["O", 0.5456, 0.9231, 0.3912], ["Ti", 0.4652, 0.6113, 0.3519], ["O", 0.8889, 0.984, 0.7078], ["O", 0.9921, 0.3065, 0.5586], ["O", 0.7105, 0.3698, 0.8018], ["O", 0.8402, 0.4866, 0.4054], ["O", 0.0776, 0.2198, 0.6408], ["O", 0.0672, 0.9, 0.7584], ["O", 0.9764, 0.6135, 0.3125], ["O", 0.09, 0.6859, 0.604], ["O", 0.6133, 0.2608, 0.6372], ["O", 0.4177, 0.1307, 0.7123], ["Be", 0.5024, 0.8807, 0.4969], ["O", 0.1076, 0.871, 0.3456], ["Ti", 0.8804, 0.1812, 0.3452], ["O", 0.0409, 0.2164, 0.3143], ["O", 0.1087, 0.0344, 0.5896], ["O", 0.2902, 0.9191, 0.4066], ["O", 0.6814, 0.2922, 0.4612], ["O", 0.6561, 0.9259, 0.4748], ["Ti", 0.5792, 0.6538, 0.591], ["Ti", 0.4215, 0.1277, 0.641], ["O", 0.9957, 0.3495, 0.4037], ["O", 0.7273, 0.0409, 0.3079], ["Ti", 0.7609, 0.7736, 0.6926], ["O", 0.1284, 0.1697, 0.7339], ["O", 0.0182, 0.7999, 0.448], ["Ti", 0.9889, 0.7282, 0.7336], ["Be", 0.3097, 0.5994, 0.501], ["Ti", 0.3502, 0.0409, 0.5076], ["O", 0.5255, 0.2905, 0.8983], ["Be", 0.43, 0.5519, 0.7026], ["Be", 0.863, 0.1837, 0.589], ["O", 0.2054, 0.4259, 0.4856], ["Ti", 0.7148, 0.461, 0.6303], ["O", 0.2794, 0.5499, 0.713], ["O", 0.9663, 0.8024, 0.6665], ["Be", 0.028, 0.0072, 0.7372], ["O", 0.7064, 0.6368, 0.6382], ["Be", 0.7475, 0.9051, 0.3053], ["O", 0.3424, 0.7377, 0.6445], ["Ti", 0.0105, 0.3458, 0.4789], ["O", 0.3722, 0.7446, 0.4678], ["O", 0.8415, 0.4663, 0.5874], ["O", 0.3265, 0.2322, 0.6472], ["Ti", 0.1311, 0.5466, 0.7471], ["Ti", 0.0753, 0.8484, 0.6103], ["Be", 0.1192, 0.3416, 0.5982], ["Ti", 0.323, 0.0335, 0.3454], ["O", 0.2774, 0.9298, 0.6381], ["Be", 0.2762, 0.8138, 0.6815], ["Be", 0.1178, 0.813, 0.4039], ["Be", 0.6193, 0.9494, 0.5946], ["Be", 0.3156, 0.4107, 0.523], ["O", 0.8004, 0.4847, 0.6923], ["Be", 0.9916, 0.9612, 0.5503], ["O", 0.9517, 0.7999, 0.557], ["O", 0.691, 0.1823, 0.3766], ["Ti", 0.5294, 0.0576, 0.7519], ["O", 0.3918, 0.88, 0.7242], ["O", 0.6383, 0.7753, 0.3394], ["O", 0.7554, 0.5602, 0.4895], ["Ti", 0.8277, 0.4522, 0.283], ["O", 0.2415, 0.2847, 0.3951], ["O", 0.4506, 0.0107, 0.3159], ["O", 0.4327, 0.5777, 0.5281], ["O", 0.7587, 0.0473, 0.5647], ["H", 0.9425, 0.9809, 0.2678], ["H", 0.0255, 0.7176, 0.3183], ["H", 0.8223, 0.3828, 0.1884], ["H", 0.038, 0.8956, 0.3341], ["H", 0.51, 0.4772, 0.7839], ["H", 0.4506, 0.2958, 0.9158], ["H", 0.3017, 0.5944, 0.8148], ["H", 0.6554, 0.5571, 0.8096]]}, "definitions": "The barrier for holes is the channel's valence edge less the insulator's, and that for electrons is the insulator's conduction edge less the channel's. By our own rule, the glass's valence edge passes over one filled level for every 20 anions, which in oxides usually puts it 0.2 to 0.7 eV under the highest, and with nitrogen can put it further. Its conduction edge passes over up to as many empty levels that are spread over fewer than ten atoms.", "run_times": ["r²SCAN and HSE06 on the channel in our DFT code, 2 runs (3 to 12 atoms): 22 to 28 s each on 16 vCPUs (AMD EPYC, Intel Xeon).", "melt, quench and vibrations of the glass with PET-MAD, 6 runs (117 atoms): 2,431 to 4,009 s each on 4 vCPUs (AMD EPYC).", "r²SCAN relaxation of the glass in our DFT code, 6 runs (117 atoms): 171 to 417 s each on 16 vCPUs (AMD EPYC).", "levels of the glass in our DFT code, once with HSE06 and twice with dielectric-dependent PBE0, 6 runs (117 atoms): 434 to 1,098 s each on 16 vCPUs (AMD EPYC, Intel Xeon).", "melt and quench of the film with PET-MAD, 16 runs (142 atoms): 2,211 to 3,028 s each on 4 vCPUs (AMD EPYC).", "relaxation of the sheet on the film with PET-MAD and D3, 16 runs (178 atoms): 366 to 1,260 s each on 4 vCPUs (AMD EPYC, Intel Xeon).", "r²SCAN+rVV10 relaxation of the stack in our DFT code, 16 runs (178 atoms): 61 to 103 s each on 16 vCPUs (AMD EPYC, Intel Xeon)."]}